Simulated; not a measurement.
{"material": "amorphous Si₄₀Ge₇Te₅₃", "family": "infrared chalcogenide glasses", "design": {"base": "Te", "second": "Ge", "second_percent": 7, "third": "Si", "third_percent": 40, "fourth": null, "fourth_percent": 0}, "nominal_atomic_percent": {"Ge": 7.0, "Si": 40.0, "Te": 53.0}, "method": "A learned potential (a NEP) cooled 6 melts of about 100 atoms (starting temperature 1200 K) at 0.7 K/ps, under 0.3 GPa, and another, PET-MAD, annealed them. r²SCAN+rVV10 then relaxed each glass's atoms and volume at 0 K. The melts were cooled under a load, which was chosen to bring six trial glasses near their measured densities. So fast a quench leaves more disorder than a real glass has, and the composition may really crystallise or unmix. VASP then calculated the cells in r²SCAN+rVV10 at one k-point, without spin. A cell counts as relaxed if no force is over 0.15 eV/Å. A learned potential proposes how the ions follow a strain or a field, and directions in which it slides are pinned. That can leave one cell's modulus a fifth too high. The moduli are Voigt's averages, an upper bound. Neighbours are counted within 0.4 Å of the sum of their covalent radii but not across four-membered rings, and their means are over the atoms. The mean bond length averages each kind of bond's median. The formation energy is from the elements' crystals and molecules, whose runs had their own cutoff and k-meshes, with no correction. The electrons' responses are plain r²SCAN's. The spectrum is of independent electrons on a finer mesh, with the empty bands raised by HSE06's shift. Tauc's line is fitted where α is 100,000 to 400,000 per cm. The index is at 1550 nm, from that spectrum alone. The index leaves out the defects' absorption, below the Tauc gap or under 0.25 eV in r²SCAN. A nearly gapless cell's index can be a fifth from the others'.", "check_against_measurements": {"summary": "Against measurements on chalcogenide films and glasses, this method's mean error, and its root-mean-square error in a change, were: density 3% low and 4% (32 cases, and 1 with no value); Young's modulus 14% low and 20% (32 cases); index 7% high and 11% (18 cases); dielectric constant κ 4% high and 24% (8 cases, and 2 with no value); Tauc gap 22% low and 29% (27 cases). Over amorphous materials of all sorts, they were 1% high and 2% for 50 bond lengths, and 1% high and 13% for 53 coordination numbers. Between like materials the Tauc gap did no better than predicting no change. There were too few cases to judge dielectric constant κ. No formation energy or thermal conductivity was compared.", "properties": {"density": {"bar": "met", "least_change_taken_as_resolved": "10%"}, "Young's modulus": {"bar": "missed, with an error in a change of 20%, against a bar of 13% and 44% for predicting no change", "least_change_taken_as_resolved": "22%"}, "refractive index": {"bar": "missed, with an error in a change of 11%, against a bar of 3.5% and 22% for predicting no change", "least_change_taken_as_resolved": "13%"}, "mean bond length": {"bar": "missed, with an error in a change of 2.7% among films, against a bar of 2% and 22% for predicting no change", "least_change_taken_as_resolved": "4%"}, "mean coordination number": {"bar": "missed, with an error in a change of 13% (15% among films), against a bar of 10% and 69% for predicting no change", "least_change_taken_as_resolved": "17%"}}, "failed": {"Tauc gap, between like materials": "an error in a change of 29%, against a bar of 9% and 24% for predicting no change"}}, "remarks": ["Tauc's line is fitted to the cells' mean r²SCAN spectrum of independent electrons, raised by that much, where α is 100,000 to 400,000 cm⁻¹."], "density_g_per_cm3": {"mean": 4.257, "standard_error": 0.035, "cells": 6}, "youngs_modulus_gpa": {"mean": 24.494, "standard_error": 0.703, "cells": 6}, "refractive_index": {"mean": 3.175, "standard_error": 0.015, "cells": 4}, "static_dielectric_constant": {"mean": 11.583, "standard_error": 0.292, "cells": 2}, "tauc_gap_ev": {"mean": 1.098, "standard_error": 0.023, "cells": 4}, "mean_coordination": {"mean": 2.94, "standard_error": 0.005, "cells": 6}, "mean_bond_length_angstrom": {"mean": 2.507, "standard_error": 0.001, "cells": 6}, "formation_energy_ev_per_atom": {"mean": 0.05, "standard_error": 0.003, "cells": 6}, "reuss_lower_bound_on_youngs_modulus_gpa": 22.115, "neighbours": {"Ge": {"Ge": {"number": 0.19, "median_distance_angstrom": 2.461}, "Si": {"number": 1.048, "median_distance_angstrom": 2.413}, "Te": {"number": 2.452, "median_distance_angstrom": 2.65}}, "Si": {"Ge": {"number": 0.183, "median_distance_angstrom": 2.413}, "Si": {"number": 1.6, "median_distance_angstrom": 2.36}, "Te": {"number": 2.208, "median_distance_angstrom": 2.535}}, "Te": {"Ge": {"number": 0.324, "median_distance_angstrom": 2.65}, "Si": {"number": 1.667, "median_distance_angstrom": 2.535}, "Te": {"number": 0.057, "median_distance_angstrom": 2.811}}}, "spectrum": {"note": "Near and below the gap it includes the defect states that so fast a quench leaves.", "photon_energy_ev": [0.1, 0.6, 1.1, 1.6, 2.1, 2.6, 3.1, 3.6, 4.1], "epsilon_2": [0.0, 4.167, 1.468, 2.518, 4.706, 6.945, 8.524, 9.809, 11.289]}, "notes_on_the_results": {"remarks": ["Cell 3 gave no response to a field. Its gap in r²SCAN is under 0.25 eV, which is too narrow for a finite field.", "Cell 4 gave no response to a field. Its gap in r²SCAN is under 0.25 eV, which is too narrow for a finite field.", "HSE06's highest filled and lowest empty levels at Γ, which may be a defect's, lie 0.95, 0.69, 0.26, 0.16 eV apart in the cells. It puts the six levels on each side of the gap 0.37 eV further apart, on average, than r²SCAN does.", "The cells' own indices are 3.152, 3.146, 3.193, 3.207, and those cells' mean density is 4.304 g/cm³."]}, "run_times": ["melt and quench on a learned NEP in LAMMPS, and an anneal on PET-MAD-S 1.6, 6 runs (100 atoms): 1,051 to 1,115 s each on 4 vCPUs (AMD EPYC).", "r²SCAN+rVV10 relaxation in VASP, 6 runs (100 atoms): 494 to 1,816 s each on 16 vCPUs (AMD EPYC, Intel Xeon).", "r²SCAN response to a field in VASP, 2 runs (100 atoms): 2,548 to 2,716 s each on 16 vCPUs (AMD EPYC).", "r²SCAN+rVV10 force constants in VASP, 2 runs (100 atoms): 511 to 1,283 s each on 16 vCPUs (AMD EPYC, Intel Xeon).", "r²SCAN+rVV10 elastic constants in VASP, 6 runs (100 atoms): 749 to 2,393 s each on 16 vCPUs (AMD EPYC, Intel Xeon).", "HSE06 levels in VASP, 4 runs (100 atoms): 180 to 1,010 s each on 16 vCPUs (AMD EPYC, Intel Xeon).", "r²SCAN optical spectrum in VASP, 4 runs (100 atoms): 507 to 895 s each on 16 vCPUs (AMD EPYC, Intel Xeon).", "r²SCAN response to a field in VASP, with no result, 2 runs: 141 to 190 s each on 16 vCPUs (AMD EPYC, Intel Xeon)."]}